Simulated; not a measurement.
{"formula": "Nb12GaSn3", "space_group": "Pmmm", "property": "Bader charges", "method": {"name": "r²SCAN, with Bader's analysis of the density", "program": "our DFT code", "known_error": "In our tests on over 100 crystals, our DFT code's and VASP's mean charges of an element differed by 0.01 e in the median, and by about 0.3 e at most, in perchlorates, where our DFT code's match a calculation with all the electrons."}, "notes": ["Sites are numbered by element in the order of the structure's list, and are given only where an element's atoms differ by 0.05 e or more.", "A Bader charge is not an oxidation state: in a salt it's usually smaller, and in an alloy it also counts how the atoms share the space.", "Our own script averages the atoms' charges, and gives any maximum of the density on a bond between two like atoms of a non-metal or metalloid to those atoms.", "Electrons between the atoms, as in an electride, count as an atom's unless the density has a maximum there.", "The values leave out spin–orbit coupling."], "structure": {"cell": {"a": 5.277, "b": 5.271, "c": 10.526}, "sites": [["Nb", "2i", 0.2623, 0, 0], ["Nb", "2j", 0.2456, 0, 0.5], ["Nb", "2r", 0, 0.5, 0.1198], ["Nb", "2r", 0, 0.5, 0.3731], ["Nb", "4v", 0.5, 0.2522, 0.2424], ["Ga", "1f", 0.5, 0.5, 0], ["Sn", "1h", 0.5, 0.5, 0.5], ["Sn", "2q", 0, 0, 0.2496]], "relaxed_in": "r²SCAN", "starting_structure": "a calculated one from the Alexandria database"}, "values": {"mean_charges_e": {"Nb": 0.32, "Ga": -0.81, "Sn": -1.0}, "charges_of_unlike_sites_e": {"Nb1": 0.29, "Nb2": 0.33, "Nb3": 0.28, "Nb4": 0.36, "Nb5": 0.32}, "mean_basin_volumes_Å3": {"Nb": 17.4, "Ga": 17.6, "Sn": 22.3}}, "ground_state": {"method": "r²SCAN", "program": "our DFT code", "energy_above_hull_meV_per_atom": 19, "magnetic_order": "none"}, "run_times": {"this_property": ["Our DFT code, r²SCAN single point with Bader charges (16 atoms, 294 k-points): 11 s on 16 vCPUs (AMD EPYC)."]}}